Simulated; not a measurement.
{"formula": "SrCaAl2", "space_group": "Amm2", "property": "optical response and colour of a metal", "method": {"name": "r²SCAN", "program": "dft", "known_error": "In our tests on 21 metals, its reflectance near 633 nm missed the measured one by 4 percentage points in the median, but by 19 to 28 in copper, TiN and AuAl₂, and in an earlier test by 38 in VN."}, "notes": ["The spectrum is that of independent particles, without local fields or spin–orbit coupling. The free electrons' damping isn't calculated, but taken as 0.1 eV. The transitions between bands are smeared by 0.1 eV, and their lifetimes, which would smooth peaks and dips, are left out.", "A reflectance is a flat surface's at normal incidence, and the colour is that of its mirror reflection in daylight. They and ε are means over polarisations. The film is free-standing and has that mean ε, and the sunlight is AM1.5G. The sphere is far smaller than the wavelength, and a value for a range is a mean over photon energy.", "The lowest plasmon is taken as the first energy at which ε₁ rises through zero with an ε₂ under 2, or under 5 if that zero is sharp. The strongest peak of energy loss can lie far higher. Over 8 eV ε₁ often grazes zero, so the plasmon can be many eV wide, and another zero could have counted. Its energy hasn't been tested against measurement."], "structure": {"cell": {"a": 4.482, "b": 4.708, "c": 11.891}, "sites": [["Sr", "2a", 0, 0, 0], ["Ca", "2b", 0.5, 0, 0.284], ["Al", "2a", 0, 0, 0.7083], ["Al", "2b", 0.5, 0, 0.591]], "relaxed_in": "r²SCAN", "starting_structure": "a calculated one from the Alexandria database"}, "values": {"unscreened_plasma_energy_of_free_electrons_eV": 3.31, "least_unscreened_plasma_energy_over_polarisations_eV": 2.62, "polarisation_of_plasmon_and_onset": "along b", "lowest_plasmon_eV": 10.94, "interband_onset_eV": null, "reflectance_percent": {"450 nm": 45, "550 nm": 49, "633 nm": 51, "650 nm": 50}, "permittivity_at_633_nm": {"ε1": -2.6, "ε2": 13}, "interband_ε2": {"0.5 eV": 25, "0.75 eV": 21, "1 eV": 23, "1.25 eV": 23, "1.5 eV": 16, "2 eV": 13, "3 eV": 6.4, "5 eV": 4.9}, "plasmonic_quality_−ε1/ε2_at_633_nm": 0.2, "colour_CIELAB": {"L*": 75, "a*": 1, "b*": 5, "C*": 6}, "sunlight_absorbed_by_an_opaque_piece_percent": 47, "daylight_through_a_10_nm_film_percent": 39, "width_of_hyperbolic_range_eV": 0.0, "absorption_of_a_small_sphere_in_water_um2_per_um3": {"400 to 700 nm": 27, "700 to 1350 nm": 8.0}, "mean_interband_ε2_from_800_to_2500_nm": 21}, "ground_state": {"method": "r²SCAN", "program": "dft", "energy_above_hull_meV_per_atom": 54, "magnetic_order": "none"}, "notes_on_the_results": {"notes": ["The free electrons' plasma energy is 3.31 eV (3.6 along a, 3.6 along b and 2.6 along c). The plasmon is given for light polarised along b, where the crystal conducts best. That polarisation's ε₁ first rises through zero at 1.63 eV, but with an ε₂ of 7.7 that is too damped to count as a plasmon. The lowest zero that is sharp, or has little loss, is the plasmon at 10.94 eV.", "For light polarised along b, the ε₂ of the transitions between bands is already over 1 at 0.3 eV, the lowest energy that is looked at, so no onset is given. A clear window, in which it stays under 1 just above the plasmon, is looked for only where the plasmon lies under 5 eV.", "At 633 nm, by axis, ε is −3.0 + 11i along a, 0.21 + 12i along b and −4.9 + 16i along c. Depending on the polarisation, it reflects 50% along a, 45% along b and 57% along c, a contrast of 12 points.", "The absorption of a small sphere of it in water has no strong, clear peak between 0.5 and 5 eV, but rises to 95 μm² per μm³ by 5 eV. The sphere's plasmon needs ε₁ near −3.5 and a small ε₂.", "From 0.63 eV to 1.96 eV, ε₁ is negative for one polarisation and positive for another, and that is the widest of several such stretches. But to count as hyperbolic it has to be larger in size than ε₂ in both, and no such range is 0.05 eV wide. Within that stretch it comes nearest at 1.20 eV, where ε is 0.12 + 35i along a, −7.5 + 15i along b and 11 + 19i along c."]}, "run_times": {"this_property": ["r²SCAN single point with independent-particle optics (4 atoms, 480 k-points, 240-point k-mesh for the optics, 59 bands, k·p interpolation between the k-points): 41 s on 4 vCPUs (AMD EPYC)."]}}